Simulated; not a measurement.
{"material": "amorphous SiO₂/largely crystalline HfO₂ with an oxide layer of 50% Mg and 50% V, at 3.6×10¹⁴ cations/cm²", "family": "thinner and thicker dipole layers between amorphous silica and largely crystalline hafnia", "design": {"dopant": "V", "codopant": "Mg", "share": 50, "cations": 4}, "added_cations_1e14_per_cm2": {"Mg": 1.81, "V": 1.81}, "method": "Learned potentials made this structure. NEP89 quenched the two films, and PET-MAD relaxed them, and then, with every mass set to 25 u, melted the middle of the stack at 5000 K, held it at 3200 K for 4.5 ps, cooled it to 1400 K in 9 ps and then to 100 K, and relaxed it. r²SCAN at 500 eV (PAW, Γ point, dipole correction) then relaxed it for up to 12 steps, towards 0.12 eV/Å. Atoms tagged 0 stayed where the potentials put them, and those tagged 2 moved as one body. The undoped stacks' and crystalline oxides' values were calculated beforehand in the DFT code, with the same PAW files. A threshold shift is the vacuum step of a blank, which is the same stack with a layer of HfO₂, less this stack's. The blank's layer has as many cations as this one. What HSE06 adds to the blank is taken from a blank with eight. No cell was tested for whether bonds still join the silica to the hafnia.", "check_against_measurements": "At this dose the method failed its check. With La, Al and Y, mean shifts from the blank were 0.165 V off, where predicting no shift gives 0.166, though the three came out in the measured order. From the stack with no layer, which wasn't the check's zero, they were 0.05 V off. The measured values were interpolated or scaled from other doses, and the other elements and quantities are unchecked at this one. Measured with Mg alone, in other stacks: −0.2 V (Ritzenthaler et al., ICICDT 2015) and −0.5 V (Sato et al., VLSI Symposium 2008), both at unknown doses. No measured shift was compared for V.", "limits": "There is no silicon channel, gate metal or fixed charge, and the layer was put at the interface by hand. The potentials have no explicit long-range electrostatics. PET-MAD's energies favour large dipoles more than r²SCAN's do, so it probably exaggerates differences between layers. The slab's free faces can set its gap. The melt's height is fixed by an assumed volume for each oxide, which the added thickness mostly repeats.", "note": "This is one small glass. Its step scatters from glass to glass by 0.6 to 1.2 V, depending on the layer, so only the mean of many is a prediction. A state's shares are as the DFT code divides it among the atoms, and another division would give other shares.", "zero_of_the_shifts": "The blank only adds HfO₂ to HfO₂, which should shift nothing, yet its vacuum step lies 0.21 ± 0.05 V from that of the stack with no layer, for an unknown cause. So the zero of these shifts is unsure by about that much, and those from the blank were mostly more negative than the measured ones. This layer's mean shift is negative from the blank and positive from the stack with no layer, so the calculation doesn't show which way it moves a threshold.", "threshold_shift_of_all_cells_V": {"mean": -0.188, "standard_error": 0.069, "cells": 125, "mean_from_the_stack_with_no_layer": 0.022}, "r2SCAN": {"vacuum_step_hafnia_less_silica_eV": -2.603, "slab_gap_eV": 2.04, "highest_filled_state_shares": {"O": 0.94, "Si": 0.04, "Hf": 0.0, "Mg": 0.02, "V": 0.0}, "lowest_empty_state_shares": {"O": 0.26, "Si": 0.0, "Hf": 0.05, "Mg": 0.0, "V": 0.69}, "threshold_shift_V": 1.686, "largest_force_left_eV_per_angstrom": 0.053, "dopants": {"Mg": {"effective_coordination_number": 4.36, "oxygen_bond_angstrom": 2.033, "share_of_its_oxygens_on_Si": 0.56, "share_of_its_oxygens_on_Hf": 0.67}, "V": {"effective_coordination_number": 3.84, "oxygen_bond_angstrom": 1.723, "share_of_its_oxygens_on_Si": 0.0, "share_of_its_oxygens_on_Hf": 0.89}}, "Si_O_Si_bridges": 44, "oxygens_on_one_Si": 8, "O_O_bonds": 0}, "structure_from_the_learned_potentials": {"cell_angstrom": [10.5, 10.5, 28.0], "elements": "O Si O O O O O O Si Si O O O Si O O O Si O O Si O O O Si Si O Si Si Si Si O O O O O O Si Si O Si O Si O O O O O Si Si O O O Si O O O Si O O Si O Si O O Si Si O O O O O Hf O O O Hf O O O O O O O O O Hf O Hf O O O O O O O Hf O O O O O Hf O Hf O O O Hf O Hf Hf Hf O O O Hf O Hf Hf O O O Hf Hf O Hf O Hf O O Hf O O O Hf O Hf Hf Hf O Hf O O O Mg O V O V O Mg O O O", "tags": "11000011000111110101000110110001100010001001010111000100100101010110100021211122221122221212212211122111121222221212111121122122212211111212211111111111111", "positions_angstrom": [[10.194, 4.243, 12.102], [0.71, 1.259, 9.385], [7.84, 9.416, 5.79], [8.157, 5.403, 7.579], [1.144, 0.239, 6.037], [3.814, 4.537, 5.777], [5.995, 8.977, 10.569], [6.467, 1.025, 9.94], [5.002, 1.686, 6.312], [2.759, 5.348, 6.74], [5.724, 2.92, 5.566], [5.486, 9.242, 13.334], [4.104, 10.422, 9.764], [3.212, 0.423, 11.028], [7.464, 4.949, 11.778], [5.851, 6.98, 12.335], [7.448, 3.324, 9.088], [9.077, 5.244, 11.482], [1.737, 1.59, 8.159], [1.255, 2.598, 15.789], [8.158, 5.497, 5.952], [0.932, 2.723, 5.839], [3.029, 6.828, 6.158], [9.237, 5.119, 9.872], [9.427, 8.326, 11.868], [9.995, 9.21, 8.842], [9.728, 8.592, 10.277], [0.83, 3.138, 11.66], [6.322, 9.556, 6.356], [4.019, 7.942, 6.774], [8.679, 4.283, 8.63], [5.479, 5.811, 10.065], [9.435, 6.703, 12.026], [1.177, 5.092, 6.639], [6.14, 9.698, 7.974], [0.122, 8.522, 5.794], [0.972, 2.013, 12.753], [4.744, 5.787, 8.636], [5.435, 4.437, 6.021], [9.903, 0.354, 8.892], [5.936, 5.504, 11.615], [5.652, 0.36, 5.696], [0.051, 3.935, 6.416], [2.288, 0.562, 17.341], [9.838, 3.474, 7.811], [4.847, 3.253, 9.907], [8.956, 8.503, 7.83], [1.669, 0.46, 10.47], [1.434, 0.995, 15.984], [6.087, 2.442, 9.218], [4.578, 7.365, 8.21], [5.369, 8.294, 5.942], [9.338, 4.465, 5.463], [6.32, 8.55, 12.088], [8.583, 6.984, 5.552], [2.973, 9.179, 6.683], [0.245, 2.556, 10.217], [1.333, 9.26, 6.64], [5.412, 1.902, 7.857], [2.35, 3.803, 11.273], [9.041, 8.372, 6.208], [3.013, 10.072, 12.392], [1.845, 1.586, 6.539], [7.893, 8.77, 12.228], [5.596, 4.886, 7.583], [3.921, 3.356, 11.27], [5.702, 10.142, 9.496], [3.397, 1.702, 6.129], [10.444, 9.098, 12.763], [3.217, 5.222, 8.322], [0.969, 8.95, 8.197], [6.674, 5.241, 5.322], [6.53, 7.726, 22.252], [1.377, 9.016, 18.721], [10.486, 5.987, 22.625], [3.987, 9.347, 18.828], [6.733, 6.98, 18.905], [10.358, 4.597, 17.534], [2.428, 9.483, 22.672], [5.233, 9.475, 22.621], [2.747, 4.228, 20.848], [0.027, 4.239, 20.662], [3.392, 7.984, 14.35], [4.827, 4.414, 12.16], [2.429, 5.978, 22.666], [8.003, 0.729, 20.861], [6.529, 0.726, 22.248], [7.675, 9.48, 22.678], [5.517, 7.635, 14.972], [0.034, 0.73, 20.665], [8.0, 10.431, 16.648], [10.479, 2.49, 22.616], [2.753, 0.728, 20.857], [4.037, 6.946, 16.572], [5.284, 7.72, 20.663], [8.005, 7.733, 20.867], [2.964, 7.656, 18.33], [4.228, 6.15, 19.077], [3.909, 1.346, 15.493], [5.276, 4.225, 20.655], [2.423, 2.482, 22.667], [1.538, 7.445, 16.677], [4.342, 0.412, 17.395], [10.444, 0.726, 16.706], [9.814, 2.832, 16.924], [0.035, 7.744, 20.672], [9.408, 9.607, 19.053], [7.999, 4.234, 20.855], [3.867, 5.977, 21.138], [7.67, 2.48, 22.667], [9.117, 5.983, 21.151], [1.279, 4.232, 22.245], [1.304, 4.317, 18.789], [5.282, 0.722, 20.66], [6.984, 8.926, 18.383], [5.232, 5.971, 22.617], [3.793, 10.191, 14.3], [8.256, 3.547, 15.975], [10.379, 7.633, 18.454], [7.583, 0.459, 18.534], [5.228, 2.478, 22.614], [8.902, 1.995, 18.662], [2.831, 4.37, 17.571], [1.285, 7.733, 22.255], [1.28, 0.732, 22.25], [7.369, 8.499, 14.953], [3.868, 9.479, 21.144], [7.675, 5.976, 22.676], [9.113, 2.483, 21.142], [4.785, 9.472, 16.02], [10.485, 9.491, 22.636], [3.863, 2.479, 21.137], [0.92, 2.386, 18.698], [6.702, 7.078, 16.845], [3.948, 2.427, 19.082], [6.768, 4.82, 16.229], [6.546, 5.027, 18.276], [6.525, 4.227, 22.243], [0.589, 0.402, 18.655], [9.121, 9.483, 21.156], [2.754, 7.731, 20.86], [4.652, 4.128, 18.414], [2.556, 5.319, 14.931], [6.002, 1.318, 17.891], [5.091, 3.813, 16.461], [1.009, 0.112, 12.854], [1.767, 10.494, 14.76], [7.844, 8.723, 16.545], [1.426, 6.378, 19.003], [2.666, 6.858, 15.491], [6.043, 5.785, 14.68], [3.119, 3.492, 15.747], [9.377, 8.042, 16.729], [3.878, 1.78, 11.693], [8.745, 6.473, 19.033]]}, "structure_after_r2SCAN": {"cell_angstrom": [10.5, 10.5, 28.0], "elements": "O Si O O O O O O Si Si O O O Si O O O Si O O Si O O O Si Si O Si Si Si Si O O O O O O Si Si O Si O Si O O O O O Si Si O O O Si O O O Si O O Si O Si O O Si Si O O O O O Hf O O O Hf O O O O O O O O O Hf O Hf O O O O O O O Hf O O O O O Hf O Hf O O O Hf O Hf Hf Hf O O O Hf O Hf Hf O O O Hf Hf O Hf O Hf O O Hf O O O Hf O Hf Hf Hf O Hf O O O Mg O V O V O Mg O O O", "tags": "11000011000111110101000110110001100010001001010111000100100101010110100021211122221122221212212211122111121222221212111121122122212211111212211111111111111", "positions_angstrom": [[10.211, 4.148, 12.119], [0.726, 1.228, 9.379], [7.84, 9.416, 5.79], [8.157, 5.403, 7.579], [1.144, 0.239, 6.037], [3.814, 4.537, 5.777], [5.979, 8.908, 10.529], [6.473, 0.996, 9.943], [5.002, 1.686, 6.312], [2.759, 5.348, 6.74], [5.724, 2.92, 5.566], [5.622, 9.083, 13.28], [4.115, 10.392, 9.684], [3.246, 0.353, 10.967], [7.502, 4.833, 11.707], [5.959, 6.862, 12.362], [7.448, 3.324, 9.088], [9.118, 5.156, 11.468], [1.737, 1.59, 8.159], [1.449, 2.049, 15.699], [8.158, 5.497, 5.952], [0.932, 2.723, 5.839], [3.029, 6.828, 6.158], [9.292, 5.084, 9.865], [9.492, 8.233, 11.831], [9.995, 9.21, 8.842], [9.802, 8.525, 10.255], [0.86, 3.056, 11.667], [6.322, 9.556, 6.356], [4.019, 7.942, 6.774], [8.679, 4.283, 8.63], [5.477, 5.792, 10.074], [9.458, 6.614, 12.026], [1.177, 5.092, 6.639], [6.14, 9.698, 7.974], [0.122, 8.522, 5.794], [1.032, 1.901, 12.727], [4.744, 5.787, 8.636], [5.435, 4.437, 6.021], [9.903, 0.354, 8.892], [5.976, 5.384, 11.583], [5.652, 0.36, 5.696], [0.051, 3.935, 6.416], [2.486, -0.104, 17.16], [9.838, 3.474, 7.811], [4.857, 3.224, 9.892], [8.956, 8.503, 7.83], [1.685, 0.391, 10.449], [1.625, 0.448, 15.855], [6.103, 2.416, 9.21], [4.578, 7.365, 8.21], [5.369, 8.294, 5.942], [9.338, 4.465, 5.463], [6.403, 8.448, 12.005], [8.583, 6.984, 5.552], [2.973, 9.179, 6.683], [0.267, 2.513, 10.222], [1.333, 9.26, 6.64], [5.412, 1.902, 7.857], [2.359, 3.752, 11.273], [9.041, 8.372, 6.208], [3.137, 9.917, 12.278], [1.845, 1.586, 6.539], [7.957, 8.703, 12.11], [5.596, 4.886, 7.583], [3.922, 3.292, 11.241], [5.713, 10.114, 9.482], [3.397, 1.702, 6.129], [10.491, 8.993, 12.75], [3.217, 5.222, 8.322], [0.969, 8.95, 8.197], [6.674, 5.241, 5.322], [6.85, 7.017, 22.034], [1.653, 8.333, 18.518], [10.806, 5.278, 22.408], [4.256, 8.69, 18.67], [7.038, 6.304, 18.681], [10.622, 3.963, 17.399], [2.748, 8.774, 22.455], [5.552, 8.766, 22.404], [3.066, 3.519, 20.631], [0.347, 3.53, 20.444], [3.575, 7.45, 14.128], [4.843, 4.332, 12.138], [2.748, 5.268, 22.449], [8.322, 0.02, 20.643], [6.848, 0.017, 22.031], [7.994, 8.77, 22.461], [5.702, 7.12, 14.728], [0.353, 0.021, 20.447], [8.305, 9.768, 16.49], [10.798, 1.781, 22.398], [3.072, 0.019, 20.64], [4.267, 6.344, 16.325], [5.603, 7.011, 20.446], [8.325, 7.024, 20.65], [3.244, 6.991, 18.121], [4.53, 5.461, 18.85], [4.056, 0.838, 15.406], [5.596, 3.516, 20.438], [2.742, 1.773, 22.45], [1.768, 6.797, 16.476], [4.553, -0.164, 17.297], [10.64, 0.15, 16.554], [10.006, 2.235, 16.771], [0.355, 7.035, 20.455], [9.68, 8.898, 18.845], [8.319, 3.525, 20.638], [4.186, 5.268, 20.921], [7.989, 1.77, 22.449], [9.437, 5.274, 20.934], [1.598, 3.522, 22.028], [1.6, 3.626, 18.591], [5.601, 0.013, 20.443], [7.244, 8.263, 18.183], [5.551, 5.262, 22.4], [3.905, 9.716, 14.194], [8.494, 2.981, 15.79], [10.673, 6.934, 18.206], [7.834, -0.218, 18.355], [5.547, 1.769, 22.397], [9.15, 1.341, 18.522], [3.137, 3.686, 17.38], [1.604, 7.024, 22.038], [1.599, 0.023, 22.032], [7.562, 7.934, 14.746], [4.188, 8.77, 20.926], [7.994, 5.267, 22.459], [9.432, 1.774, 20.924], [4.917, 8.913, 15.892], [10.804, 8.782, 22.418], [4.183, 1.77, 20.92], [1.201, 1.706, 18.564], [6.956, 6.445, 16.634], [4.259, 1.705, 18.832], [7.008, 4.271, 15.961], [6.84, 4.374, 18.03], [6.844, 3.518, 22.026], [0.831, -0.282, 18.45], [9.441, 8.774, 20.938], [3.073, 7.022, 20.643], [4.967, 3.443, 18.167], [2.809, 4.728, 14.697], [6.301, 0.663, 17.657], [5.372, 3.221, 16.206], [1.108, -0.025, 12.738], [1.886, 10.022, 14.58], [8.095, 8.076, 16.338], [1.741, 5.697, 18.79], [2.883, 6.271, 15.25], [6.243, 5.277, 14.444], [3.351, 2.89, 15.535], [9.606, 7.343, 16.501], [3.875, 1.714, 11.645], [9.048, 5.785, 18.815]]}, "run_times": ["melt and quench of 2 cells with the learned potential PET-MAD, 64 runs (155 atoms): 1,816 to 5,618 s each on 4 vCPUs (AMD EPYC, Intel Xeon).", "r²SCAN relaxation, 128 runs (155 atoms): 90 to 798 s each on 16 vCPUs (AMD EPYC, Intel Xeon).", "HSE06 single point, 4 runs (155 atoms): 434 to 780 s each on 16 vCPUs (AMD EPYC)."]}